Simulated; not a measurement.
{"formula": "Tl2YGaCl6", "space_group": "R-3", "property": "effective masses", "method": {"name": "r²SCAN+rVV10 without spin–orbit coupling or phonons, as the bare bands' conductivity masses, averaged over each edge's carriers at 300 K", "program": "The DFT code and BoltzTraP2 26.3.1", "known_error": "Without spin–orbit coupling, masses in compounds of Tl, Pb, Bi, Po or At can be far off, and in our tests on two lead chalcogenides were about four times the measured ones or more."}, "notes": ["A carrier's mass is the harmonic mean over directions.", "The distance to the next band is the least at one k-point, among the states within 0.1 eV of the edge.", "Spin–orbit coupling on its heavy atoms can change the masses markedly.", "Coordinates of k are in the reciprocal axes of the conventional cell.", "The remaining notes are on the crystal's structure and ground state.", "The gap of a halide in r²SCAN+rVV10 is typically 25 to 35% too narrow, by our tests.", "With spin–orbit coupling a gap in r²SCAN+rVV10 is usually too narrow, so it needn't be nearer the real one than the gap without."], "caution": "The crystal's structure or ground state is in some doubt; see the notes after the results.", "values": {"electron_mass_mₑ": 0.73, "electron_masses_by_direction_mₑ": {"in the ab plane": 1.1, "along c": 0.44}, "electron_density_of_states_mass_mₑ": 0.8, "effective_density_of_conduction_states_at_300_K_per_cm3": 1.8e+19, "conduction_bottom_at": "zone-boundary point k = (0, 0, 1.5)", "distance_to_the_next_conduction_band_eV": 1.05, "hole_mass_mₑ": 1.7, "hole_masses_by_direction_mₑ": {"in the ab plane": 1.4, "along c": 2.8}, "hole_density_of_states_mass_mₑ": 3.9, "effective_density_of_valence_states_at_300_K_per_cm3": 1.9e+20, "valence_top_at": "zone-boundary point k = (0, 0, 1.5)", "distance_to_the_next_valence_band_eV": 0.91}, "structure": {"cell": {"a": 7.837, "c": 16.806}, "sites": [["Tl", "6c", 0, 0, 0.2478], ["Y", "3a", 0, 0, 0], ["Ga", "3b", 0, 0, 0.5], ["Cl", "18f", 0.0375, 0.4215, 0.7565]], "relaxed_in": "r²SCAN+rVV10", "starting_structure": "a calculated one from the Alexandria database"}, "ground_state": {"method": "r²SCAN+rVV10", "program": "dft", "energy_above_hull_meV_per_atom": 90, "magnetic_order": "none"}, "notes_on_the_results": {"notes": ["The remaining notes are on the crystal's structure and ground state.", "The crystal's relaxation moved far from the starting structure.", "The crystal's relaxation began in space group R3 with 10 atoms in the primitive cell, and ended within 0.03 Å of the higher symmetry of space group R-3."]}, "run_times": {"this_property": ["r²SCAN+rVV10 single point with band energies (10 atoms, 50 k-points, bands at 30 k-points): 18 s on 4 vCPUs (Intel Xeon).", "r²SCAN+rVV10 single point with band energies, 5 runs (10 atoms, 50 k-points): from 18 s (bands at 224 k-points) to 30 s (bands at 320 k-points) on 16 vCPUs (Intel Xeon), summing to 1.9 min.", "BoltzTraP2, band interpolation and Boltzmann transport (10 atoms, 2 bands, 529 irreducible k-points): 20 s on 4 vCPUs (AMD EPYC).", "Together these used 33 vCPU-minutes."]}}